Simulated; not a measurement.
{"title": "Further dissociation, on bare Ir(111): first CoCp(CO)₂ dissociates at its bond to CO; and in this step the fragment gives CO to the face", "sort": "further dissociation", "process": "Steps of this sort occur in chemical vapour and atomic layer deposition. These molecules and this surface are one of many combinations that were calculated for comparison, and need not be a working process.", "equation": "Co(C₅H₅)(CO)* → Co(C₅H₅)* + CO*", "notation": "A star marks what is bound to the surface. Cp is cyclopentadienyl and CO is carbonyl.", "surface": "bare Ir(111), carrying the product of CoCp(CO)₂ → Co(C₅H₅)(CO)* + CO*. As first prepared, its Co atom was bonded to three Ir of the face's own", "molecules": ["CoCp(CO)₂, dicarbonyl(cyclopentadienyl)cobalt"], "series": [{"series": "on several surfaces: first CoCp(CO)₂ dissociates at its bond to CO; and in this step the fragment gives CO to the face", "what_changes": "the surface", "here": "bare Ir(111)"}, {"series": "on bare Ir(111): CoCp(CO)₂ loses one CO after another, the first as it arrives from the gas", "what_changes": "the number of ligands already lost", "here": 1}], "method": {"slab": "The slab was cut from the bulk crystal, with 4 atomic layers. The lowest 2 are held at the bulk's places. The cell has r²SCAN+rVV10's own lattice constants. For this record DFT relaxed all but the 32 held atoms of the slab's 79 (CoIr₆₄C₇H₅O₂), in a periodic cell of 10.84 by 10.84 Å at 120° (1.02 nm²) that is 25 Å high.", "dft": "Plane-wave PAW DFT in our DFT code, with a cutoff of 570 eV (around which the plane waves fade out), a 3×3 mesh of k-points shifted from Γ by 0.5 and 0.5 of a step, Gaussian smearing of 0.2 eV and a dipole correction. Structures were converged on r²SCAN+rVV10's own forces, to 0.03 eV/Å unless a doubt says otherwise, by our optimiser, in which a learned potential only chooses the next point. Each energy is then a single point with a search for lower electronic states, magnetic ones included. The values in rev-vdW-DF2 and RPBE are such single points on r²SCAN+rVV10's structures, and not those methods' own minima or saddles. RPBE has no dispersion term, so can put a state that dispersion binds, as it does a large adsorbed molecule, far too high.", "search": "Paths were searched with the potential PET-MAD (PET-MAD-S 1.6, learned from r²SCAN without spin), with D3(BJ) added. From 3 choices of reacting atoms it relaxed 203 poses with the bonds half made, tried to climb from 20 of them to saddles, and drove the bonds from 20 other starts, and found 33 paths, repeats included. The choices were of these sorts: towards an Ir atom bonded to one C, one Co and nine Ir; towards an Ir atom bonded to nine Ir. A second learned potential made 132 further searches for saddles. The path that is given began as the second potential's proposal. 3 of the lowest paths were then tried in DFT. The record gives one that runs downhill from the gas if there is one, and otherwise the lowest, preferring those without side reactions. Each saddle has a negative curvature in DFT, and was followed down on both sides. A lower path, or another reaction altogether, may exist.", "zero_point_terms": "They are harmonic, from the vibrations of 5 atoms at and around the reacting bonds, with all the others held. Each is for r²SCAN+rVV10's own states, and needn't suit a method whose value is between others.", "warnings": "The optimiser's points go through the program's interface for dynamics, which can warn of a trajectory's energy whenever the search jumps to an unrelated structure. A real change of electronic state at a given structure shows against its single point, and is then listed as a doubt."}, "known_errors": ["This sort of step hasn't been checked against measurements. Where 17 of our saddles' energies from the gas were set against experiments, mostly for small molecules on silicon and metals, r²SCAN+rVV10 was off by 0.38 eV on average (70% of their mean size), and too low in 16. On the same structures the error was 0.30 eV (55%) in rev-vdW-DF2, 0.28 eV (51%) in RPBE.", "In 97 random steps of this kind, searched with one potential, a second search with twice the tries found a path more than 0.1 eV lower, or one with no barrier, in 16, where barriers averaged 0.9 eV. Three slower ones hadn't ended, and neither search can find a mechanism that wasn't among its routes.", "On our structures, mostly of non-metals, VASP's single points repeated 133 of r²SCAN+rVV10's barriers to 0.008 eV on average (1% of their mean size), and 159 reaction energies to 0.012 eV (1%). A finer k-mesh moved such values by under 0.01 eV on average (under 1%), and by 0.17 eV at most.", "Energies are electronic ones, extrapolated to no smearing, with no zero-point, thermal or entropy terms and no spin–orbit coupling. They hold for this slab and coverage, and the slab's size wasn't varied for this case."], "doubts": ["Some of these results are doubtful; see the notes after them."], "reacting_bonds": {"site_and_mechanism": "towards an Ir atom bonded to nine Ir (as the search began, since a pair that it drew together doesn't meet on the path)", "bonds_to_break": ["Co65–C76"], "pairs_that_the_search_drew_together": ["C76–Ir62"]}, "outcome": "Two saddles were found on the path.", "values": [{"quantity": "barrier", "definition": "The energy of saddle 1 less that of the surface before the step. It's the path's largest rise from a minimum to a later saddle.", "eV": {"r²SCAN+rVV10": 0.13, "rev-vdW-DF2": 0.06, "RPBE": -0.02}, "agreement": "The slab's 2 methods with dispersion span 0.07 eV, or 54% of r²SCAN+rVV10's value.", "zero_point_term_to_add_eV": {"r²SCAN+rVV10": 0.0}}, {"quantity": "reverse barrier", "definition": "The energy of saddle 1 less that of the path's end. It's the largest such rise on the way back from the path's end.", "eV": {"r²SCAN+rVV10": 0.62, "rev-vdW-DF2": 0.52, "RPBE": 0.68}, "agreement": "The slab's 2 methods with dispersion span 0.10 eV, or 16% of r²SCAN+rVV10's value.", "zero_point_term_to_add_eV": {"r²SCAN+rVV10": -0.02}}, {"quantity": "reaction energy", "definition": "The energy of the path's end less that of the surface before the step. It's negative where the step releases energy. The product is the minimum in which this path ends, and may not be the lowest.", "eV": {"r²SCAN+rVV10": -0.49, "rev-vdW-DF2": -0.46, "RPBE": -0.7}, "agreement": "The slab's 2 methods with dispersion agree on the sign, and span 0.03 eV, or 6% of r²SCAN+rVV10's value. RPBE, without dispersion, has the same sign as r²SCAN+rVV10.", "zero_point_term_to_add_eV": {"r²SCAN+rVV10": 0.02}}], "rate_constants": {"about": "log₁₀ of rates in s⁻¹ over one saddle at one site, by harmonic transition-state theory. Each takes its method's energies, and r²SCAN+rVV10's quantum vibrations of the atoms that the zero-point terms cover, with those under 50 cm⁻¹ raised to that. The spread is that of the methods with dispersion. It isn't the whole error, since tunnelling, other paths, anharmonic motion and the other atoms' entropy are left out. None is given where a barrier is too low for the theory, or from a molecule that the method binds by under 3kT. They haven't been checked against measurements, and aren't rates of growth or etching.", "tables": [{"of": "From the surface before the step over saddle 1.", "rates": [{"celsius": 100, "log10_per_second": {"r²SCAN+rVV10": 11.0, "rev-vdW-DF2": 12.0, "RPBE": null}, "spread_in_decades": 1.0}, {"celsius": 200, "log10_per_second": {"r²SCAN+rVV10": 11.4, "rev-vdW-DF2": null, "RPBE": null}}, {"celsius": 300, "log10_per_second": {"r²SCAN+rVV10": 11.7, "rev-vdW-DF2": null, "RPBE": null}}, {"celsius": 400, "log10_per_second": {"r²SCAN+rVV10": 11.9, "rev-vdW-DF2": null, "RPBE": null}}]}, {"of": "Backwards from the path's end over saddle 1.", "rates": [{"celsius": 100, "log10_per_second": {"r²SCAN+rVV10": 3.9, "rev-vdW-DF2": 5.2, "RPBE": 3.1}, "spread_in_decades": 1.3}, {"celsius": 200, "log10_per_second": {"r²SCAN+rVV10": 5.6, "rev-vdW-DF2": 6.6, "RPBE": 5.0}, "spread_in_decades": 1.0}, {"celsius": 300, "log10_per_second": {"r²SCAN+rVV10": 6.7, "rev-vdW-DF2": 7.5, "RPBE": 6.2}, "spread_in_decades": 0.8}, {"celsius": 400, "log10_per_second": {"r²SCAN+rVV10": 7.5, "rev-vdW-DF2": 8.2, "RPBE": 7.1}, "spread_in_decades": 0.7}]}]}, "notes": ["A separate search over sites and conformers found no product of this equation alone that lies more than 0.05 eV below this path's.", "In rev-vdW-DF2 the atoms' moments differ much from r²SCAN+rVV10's in the path's end.", "In RPBE the atoms' moments differ much from r²SCAN+rVV10's in the path's end."], "states": {"about": "All of these are r²SCAN+rVV10's, unless a key names another method. An atom's number is its place in the cell, and a bonded neighbour is any atom within about 1.3 times the sum of the covalent radii, which at a saddle can be a mere contact. Energies count from the surface before the step, with any arriving gas far away. An imaginary wavenumber is from DFT's curvature along a direction that the optimiser's model gave, so its size is a lower limit. Stiff vibrations are the harmonic ones above 1300 cm⁻¹, of the atoms around the reacting bonds alone. Atoms' moments are Hirshfeld's. A d band's centre is taken from 10 eV below the Fermi level to 5 eV above. The dipole is the whole cell's, and is positive where its positive end is on top.", "in_order": [{"state": "the surface before the step", "is": "a minimum", "energy_eV": 0.0, "lengths_Å": {"Co65–C76": 1.82, "C76–Ir62": 3.56}, "stiff_vibrations_per_cm": [1421], "bonded_neighbours_Å": {"Ir62": "9 Ir at 2.66 to 2.73", "Co65": "C76 1.82, C67 2.04, C66 2.04, C70 2.06, C68 2.06, C69 2.09, Ir56 2.44, Ir52 2.62, Ir51 2.63", "C76": "O77 1.25, Co65 1.82, Ir51 2.10, Ir52 2.15, Ir63 2.33"}, "bader_charges_e": {"Ir62": -0.07, "Co65": 0.66, "C76": 0.48}, "work_function_eV": 4.68, "d_band_centres_from_the_fermi_level_eV": {"Ir62": -2.43, "Co65": -1.58}, "dipole_e_Å": 0.54}, {"state": "the path's start", "is": "a minimum", "energy_eV": 0.0, "lengths_Å": {"Co65–C76": 1.82, "C76–Ir62": 3.56}}, {"state": "saddle 1", "is": "a saddle", "energy_eV": 0.13, "lengths_Å": {"Co65–C76": 1.85, "C76–Ir62": 3.3}, "imaginary_wavenumber_per_cm": 66, "stiff_vibrations_per_cm": [1692], "bonded_neighbours_Å": {"Ir62": "9 Ir at 2.65 to 2.74", "Co65": "C76 1.85, C66 2.04, C67 2.05, C70 2.06, C68 2.08, C69 2.10, Ir56 2.47, Ir51 2.58, Ir52 2.61", "C76": "O77 1.20, Co65 1.85, Ir51 2.00"}, "bader_charges_e": {"Ir62": -0.05, "Co65": 0.62, "C76": 0.75}, "work_function_eV": 4.72, "dipole_e_Å": 0.52, "other_bonds_since_the_reactants": "Ir52–C76 and Ir63–O77 parted"}, {"state": "intermediate 1", "is": "a minimum", "energy_eV": 0.0, "lengths_Å": {"Co65–C76": 2.0, "C76–Ir62": 3.21}, "other_bonds_since_the_reactants": "Ir52–C76, Ir63–C76 and Ir63–O77 parted"}, {"state": "saddle 2", "is": "a saddle", "energy_eV": 0.0, "lengths_Å": {"Co65–C76": 2.21, "C76–Ir62": 3.18}, "imaginary_wavenumber_per_cm": 80, "stiff_vibrations_per_cm": [1924], "bonded_neighbours_Å": {"Ir62": "9 Ir at 2.65 to 2.75", "Co65": "C69 2.06, C70 2.06, C68 2.07, C67 2.07, C66 2.07, C76 2.21, Ir56 2.46, Ir52 2.50, Ir51 2.61", "C76": "O77 1.16, Ir51 1.87, Co65 2.21"}, "bader_charges_e": {"Ir62": -0.06, "Co65": 0.64, "C76": 0.9}, "moments_muB": {"cell": 0.73, "Ir62": 0.0, "Co65": 0.68, "C76": -0.01}, "work_function_eV": 4.79, "dipole_e_Å": 0.48, "other_bonds_since_the_reactants": "Ir52–C76, Ir63–C76 and Ir63–O77 parted"}, {"state": "the path's end", "is": "a minimum", "energy_eV": -0.49, "lengths_Å": {"Co65–C76": 3.63, "C76–Ir62": 3.21}, "stiff_vibrations_per_cm": [2025], "bonded_neighbours_Å": {"Ir62": "9 Ir at 2.66 to 2.75", "Co65": "C69 2.04, C68 2.05, C70 2.05, C67 2.06, C66 2.06, Ir53 2.36, Ir56 2.47, Ir52 2.50", "C76": "O77 1.15, Ir51 1.82"}, "bader_charges_e": {"Ir62": -0.06, "Co65": 0.61, "C76": 1.02}, "moments_muB": {"cell": 1.0, "Ir62": 0.0, "Co65": 0.74, "C76": 0.0}, "work_function_eV": 4.91, "dipole_e_Å": 0.41, "other_bonds_since_the_reactants": "Ir53–Co65 formed, and Ir51–Co65, Ir52–C76, Ir63–C76 and Ir63–O77 parted"}]}, "structures": {"about": "Positions in Å of the reacting groups and the atoms that hold them, with the vacuum along +z. The slab is periodic in its plane, so two bonded atoms may be printed a cell apart. The minima and saddles are r²SCAN+rVV10's.", "the path's start": "Ir51 2.75 1.53 12.69; Ir52 1.37 3.95 12.68; Ir62 1.35 -0.81 12.55; Ir63 -0.05 1.51 12.60; Co65 2.98 3.28 14.64; C76 1.48 2.37 14.14; O77 0.51 1.80 14.69", "saddle 1": "Ir51 2.70 1.52 12.74; Ir52 1.39 3.95 12.62; Ir62 1.34 -0.83 12.55; Ir63 -0.05 1.53 12.57; Co65 2.89 3.26 14.65; C76 1.72 1.85 14.45; O77 0.83 1.35 15.09", "saddle 2": "Ir51 2.71 1.54 12.82; Ir52 1.38 3.92 12.61; Ir62 1.33 -0.82 12.56; Ir63 -0.03 1.53 12.56; Co65 2.77 3.42 14.63; C76 2.56 1.22 14.66; O77 2.43 0.57 15.62", "the path's end": "Ir51 2.71 1.52 12.81; Ir52 1.37 3.91 12.61; Ir62 1.34 -0.81 12.56; Ir63 -0.01 1.55 12.56; Co65 2.76 4.89 14.45; C76 2.69 1.26 14.61; O77 2.67 1.06 15.75"}, "notes_on_the_results": {"doubts": ["The prepared surface is metastable. In r²SCAN+rVV10 the step before also gave a product 0.53 eV lower, in which a further proton or ligand had moved.", "The search met a form of the surface 0.31 eV below the one that it began from, and energies count from the lower. A state that doesn't share that form may be too high by about as much.", "At saddle 1 none of the step's own bonds is clearly forming or breaking: each is either well beyond a bond's length or little changed by the unstable mode, in which O77 moves most. So it's either a very loose saddle or that of another motion on the way, such as a group's turning. Values that rest on it are this path's, and a better path may lie lower.", "The single point of intermediate 1 has a force of 0.30 eV/Å, where the run that made its structure had 0.01. That run had no spin, and the single point has moments.", "The single point of saddle 2 has a force of 0.43 eV/Å, where the run that made its structure had 0.03. That run had no spin, and the single point has moments.", "The single point of the path's end has a force of 0.45 eV/Å, where the run that made its structure had 0.02. That run had no spin, and the single point has moments."]}, "run_times": ["search for the lowest product with the learned potential PET-MAD and D3(BJ), 2 runs (79 atoms): 298 to 383 s each on 16 vCPUs (AMD EPYC, Intel Xeon).", "first guesses at the step's saddles with the learned potential PET-MAD and D3(BJ), 2 runs (79 atoms): 262 to 291 s each on 16 vCPUs (AMD EPYC).", "relaxations with a learned potential, and not DFT, 2 runs (79 atoms): 13 to 53 s each on one shared H100.", "checks of the proposed structures with the learned potential PET-MAD and D3(BJ), 3 runs (79 atoms): 16 to 104 s each on 8 vCPUs (AMD EPYC, Intel Xeon).", "r²SCAN+rVV10 relaxation in our DFT code, with the learned potential PET-MAD choosing the steps, 11 runs (64 to 79 atoms): 95 to 515 s each on 16 vCPUs (AMD EPYC, Intel Xeon).", "r²SCAN+rVV10 single point in our DFT code, with a search for lower electronic states, 16 runs (64 to 79 atoms): 545 to 1,942 s each on 16 vCPUs (AMD EPYC, Intel Xeon).", "r²SCAN+rVV10 relaxation of a molecule in our DFT code, with the learned potential PET-MAD choosing the steps (15 atoms): 84 s on 8 vCPUs (AMD EPYC).", "r²SCAN+rVV10 single point of a molecule in our DFT code, with a search for lower electronic states (15 atoms): 60 s on 8 vCPUs (AMD EPYC).", "r²SCAN+rVV10 relaxation in our DFT code, with the learned potential PET-MAD choosing the steps (79 atoms): 819 s on 32 vCPUs (AMD EPYC 9755).", "r²SCAN+rVV10 single point in our DFT code, with a search for lower electronic states (79 atoms): 1,561 s on 32 vCPUs (Intel Xeon).", "search for the step's paths with the learned potential PET-MAD and D3(BJ) (79 atoms): 1,056 s on 16 vCPUs (AMD EPYC).", "searches for saddles and their ends with a learned potential, and not DFT, 3 runs (79 atoms): 10 to 56 s each on one shared H100.", "turning groups about their bonds, with no energies: 2 s on 4 vCPUs (Intel Xeon).", "r²SCAN+rVV10 search for saddles and their ends in our DFT code, with the learned potential PET-MAD choosing the steps (79 atoms): 4,294 s on 16 vCPUs (AMD EPYC).", "rev-vdW-DF2 single point in our DFT code, with a search for lower electronic states (79 atoms): 479 s on 16 vCPUs (AMD EPYC).", "RPBE single point in our DFT code, with a search for lower electronic states (79 atoms): 693 s on 16 vCPUs (AMD EPYC 9755).", "rev-vdW-DF2 single points on 3 structures in our DFT code, with a search for lower electronic states (79 atoms): 1,014 s on 32 vCPUs (AMD EPYC).", "RPBE single points on 3 structures in our DFT code, with a search for lower electronic states (79 atoms): 632 s on 32 vCPUs (AMD EPYC).", "r²SCAN+rVV10 force constants by finite differences in our DFT code, 4 runs (79 atoms): 792 to 2,855 s each on 16 vCPUs (AMD EPYC, Intel Xeon)."]}